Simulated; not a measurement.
{"formula": "Mg3PdGa3", "space_group": "C2/m", "property": "surface energy and work function", "of": {"face": "(1 0 0)", "termination": "Mg, with Ga at 0.20 Å beneath it as cut"}, "method": {"name": "r²SCAN on a slab", "program": "dft", "known_error": "In our r²SCAN tests, work functions were 0.2 eV too low on average and up to 0.7 (37 faces of 16 crystals), and five elements' mean surface energies within 21% of measurement; compounds' are untested."}, "notes": ["The surface stress is rough: in our test on one face of a metal, it went from 0.8 to 1.9 N/m with the mesh and the thickness.", "The cut isn't flat, but goes round some atoms.", "The cut breaks 27.2 Mg–Ga (2.75 to 2.97 Å), 7.8 Mg–Mg (3.29 Å), 3.9 Ga–Ga (2.64 to 2.84 Å) and 3.9 Mg–Pd (2.83 Å) bonds per nm², for the two new faces together.", "The slab is bare and stoichiometric. A learned potential (PET-OMat) chose its cut and starting positions, from which r²SCAN relaxed it. A reconstruction may have been missed, and no other thickness was tried."], "structure": {"cell": {"a": 10.101, "b": 3.373, "c": 15.252, "beta": 104.79}, "sites": [["Mg", "4i", 0.0055, 0, 0.132], ["Mg", "4i", 0.1285, 0, 0.4247], ["Mg", "4i", 0.2472, 0, 0.7297], ["Pd", "4i", 0.2865, 0, 0.1342], ["Ga", "4i", 0.3548, 0, 0.9776], ["Ga", "4i", 0.3973, 0, 0.4263], ["Ga", "4i", 0.485, 0, 0.2803]], "relaxed_in": "r²SCAN", "starting_structure": "a calculated one from the Alexandria database", "slab": {"atoms": 42, "thickness_A": 14.6, "surface_cell": {"a": 3.37, "b": 15.25, "gamma": 90.0}}}, "values": {"surface_energy_J_per_m2": 0.99, "work_function_eV": 3.97, "tensile_surface_stress_averaged_over_directions_N_per_m": 1.6, "outer_atoms_move_out_from_slab_middle_A": {"Mg": -0.36}}, "ground_state": {"method": "r²SCAN", "program": "dft", "energy_above_hull_meV_per_atom": 11, "magnetic_order": "none"}, "notes_on_the_results": {"notes": ["Another cut of this face gives 1.07 J/m²."]}, "run_times": {"this_property": ["The learned potential PET-OMat, first guess at the structure, which DFT may not use (14 atoms): 17 s on 4 vCPUs (Intel Xeon).", "The learned potential PET-OMat, screening and relaxations of candidate slabs, 3 runs (at most 112 atoms): from 21 s (1 face) to 6.2 min (16 faces) on 16 vCPUs, summing to 8.3 min.", "r²SCAN relaxation in a fixed cell, 4 runs (cell with vacuum): from 13 s (14 atoms, 121 k-points, 4 steps) to 73 s (42 atoms, 33 k-points, 5 steps) on 16 vCPUs (Intel Xeon), summing to 3.4 min.", "r²SCAN single point, 7 runs: from 32 s (14 atoms, 289 k-points, cell with vacuum) to 92 s (42 atoms, 68 k-points, cell with vacuum) on 16 vCPUs (Intel Xeon), summing to 8.5 min.", "Together these used 5.4 vCPU-hours.", "These runs were for 4 cuts of its faces together."]}}